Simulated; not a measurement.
{"formula": "Mg4Mn5Te3O18", "space_group": "C2/c", "property": "Bader charges", "method": {"name": "r²SCAN+U (U = 1.7 eV on Mn), with Bader's analysis of the density", "program": "our DFT code", "known_error": "In our tests on over 100 crystals, our DFT code's and VASP's mean charges of an element differed by 0.01 e in the median, and by about 0.3 e at most, in perchlorates, where our DFT code's match a calculation with all the electrons."}, "notes": ["Sites are numbered by element in the order of the structure's list, and are given only where an element's atoms differ by 0.05 e or more.", "A Bader charge is not an oxidation state: in a salt it's usually smaller, and in an alloy it also counts how the atoms share the space.", "Our own script averages the atoms' charges, and gives any maximum of the density on a bond between two like atoms of a non-metal or metalloid to those atoms.", "The values leave out spin–orbit coupling.", "The remaining notes are on the crystal's structure and ground state.", "In our tests on oxides of divalent Mn or Ni, the gap in r²SCAN with a U was mostly too narrow, by up to 1.8 eV.", "r²SCAN+U can choose the wrong magnetic order, or give one to a crystal that really has none."], "values": {"mean_charges_e": {"Mg": 1.76, "Mn": 1.54, "Te": 3.45, "O": -1.39}, "charges_of_unlike_sites_e": {"Te1": 3.41, "Te2": 3.48, "O1": -1.38, "O2": -1.33, "O3": -1.45, "O4": -1.43, "O5": -1.33, "O6": -1.4, "O7": -1.35, "O8": -1.46, "O9": -1.41}, "mean_basin_volumes_Å3": {"Mg": 5.1, "Mn": 10.6, "Te": 8.4, "O": 14.3}}, "structure": {"cell": {"a": 15.186, "b": 8.923, "c": 10.546, "beta": 92.18}, "sites": [["Mg", "8f", 0.0262, 0.3496, 0.0526], ["Mg", "8f", 0.2038, 0.143, 0.9269], ["Mn", "4e", 0, 0.801, 0.25], ["Mn", "8f", 0.1409, 0.14, 0.2533], ["Mn", "8f", 0.1605, 0.2656, 0.5581], ["Te", "4a", 0, 0, 0], ["Te", "8f", 0.1631, 0.4994, 0.8063], ["O", "8f", 0.0651, 0.1619, 0.4244], ["O", "8f", 0.0723, 0.0281, 0.6509], ["O", "8f", 0.0754, 0.1602, 0.9435], ["O", "8f", 0.0758, 0.4945, 0.4344], ["O", "8f", 0.1033, 0.3418, 0.7162], ["O", "8f", 0.1043, 0.3515, 0.2022], ["O", "8f", 0.2223, 0.3383, 0.3934], ["O", "8f", 0.2366, 0.3547, 0.9016], ["O", "8f", 0.2537, 0.4877, 0.6806]], "relaxed_in": "r²SCAN+U (U = 1.7 eV on Mn)", "starting_structure": "a calculated one from the Materials Project"}, "ground_state": {"method": "r²SCAN+U", "program": "our DFT code", "energy_above_hull_meV_per_atom": 44, "magnetic_order": "antiferromagnetic"}, "run_times": {"this_property": ["Our DFT code, r²SCAN+U single point with Bader charges (60 atoms, 60 k-points, spin-polarised): 3.2 min on 16 vCPUs (AMD EPYC)."]}}